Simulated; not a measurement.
{"material": "amorphous SiO₂/largely crystalline HfO₂ with an oxide layer of 50% Ba and 50% P", "family": "dipole layers between amorphous silica and largely crystalline hafnia", "design": {"dopant": "P", "codopant": "Ba", "share": 50}, "added_cations_1e14_per_cm2": {"Ba": 3.63, "P": 3.63}, "method": "Learned potentials made this structure. NEP89 quenched the two films, and PET-MAD relaxed them, and then, with every mass set to 25 u, melted the middle of the stack at 5000 K, held it at 3200 K for 4.5 ps, cooled it to 1400 K in 9 ps and then to 100 K, and relaxed it. r²SCAN at 500 eV (PAW, Γ point, dipole correction) then relaxed it for up to 12 steps, towards 0.12 eV/Å. Atoms tagged 0 stayed where the potentials put them, and those tagged 2 moved as one body. The undoped stacks' and crystalline oxides' values were calculated beforehand in the DFT code, with the same PAW files. A threshold shift is the vacuum step of a blank, which is the same stack with a layer of HfO₂, less this stack's. In trials with P alone, no chain of bonds joined the silica to the hafnia in 3 of 16 cells. The shift of such a cell is that of two separate faces with the oxide between them, and not of a bonded gate stack.", "check_against_measurements": "This method missed its check: for six elements, differences between mean shifts were 0.32 V off, where 0.25 was allowed and predicting no change gives 0.44. That supports a large change's direction, and not its size. The other quantities are unchecked. No measured shift was compared for Ba. No measured shift was compared for P.", "limits": "There is no silicon channel, gate metal or fixed charge, and the layer was put at the interface by hand. The potentials have no explicit long-range electrostatics. PET-MAD's energies favour large dipoles more than r²SCAN's do, so it probably exaggerates differences between layers. The slab's free faces can set its gap. The melt's height is fixed by an assumed volume for each oxide, which the added thickness mostly repeats.", "note": "This is one small glass. Its step scatters from glass to glass by 0.6 to 1.2 V, depending on the layer, so only the mean of many is a prediction. A state's shares are as the DFT code divides it among the atoms, and another division would give other shares.", "zero_of_the_shifts": "The blank only adds HfO₂ to HfO₂, which should shift nothing, yet its vacuum step lies 0.26 ± 0.05 V from that of the stack with no layer, for an unknown cause. So the zero of these shifts is unsure by about that much, and those from the blank were mostly more negative than the measured ones.", "threshold_shift_of_all_cells_V": {"mean": -0.84, "standard_error": 0.082, "cells": 128, "mean_from_the_stack_with_no_layer": -0.575}, "r2SCAN": {"vacuum_step_hafnia_less_silica_eV": -1.654, "slab_gap_eV": 3.032, "highest_filled_state_shares": {"Si": 0.04, "O": 0.92, "Hf": 0.0, "P": 0.0, "Ba": 0.04}, "lowest_empty_state_shares": {"Si": 0.0, "O": 0.44, "Hf": 0.54, "P": 0.02, "Ba": 0.0}, "threshold_shift_V": 1.033, "largest_force_left_eV_per_angstrom": 0.102, "dopants": {"Ba": {"effective_coordination_number": 5.9, "oxygen_bond_angstrom": 2.686, "share_of_its_oxygens_on_Si": 0.62, "share_of_its_oxygens_on_Hf": 0.19}, "P": {"effective_coordination_number": 3.77, "oxygen_bond_angstrom": 1.536, "share_of_its_oxygens_on_Si": 0.25, "share_of_its_oxygens_on_Hf": 0.38}}, "Si_O_Si_bridges": 41, "oxygens_on_one_Si": 15, "O_O_bonds": 0}, "structure_from_the_learned_potentials": {"cell_angstrom": [10.5, 10.5, 30.0], "elements": "Si O O Si Si O O O O Si O O O Si O Si O Si O O O O Si O Si Si Si Si O O Si O O O Si Si Si Si O O O O Si O O O Si O O O O O O O O Si O O O O O O O O O Si O Si O Si O Si O O O Hf O O Hf O Hf Hf Hf O O Hf Hf O Hf O O O Hf O Hf O O O O O Hf Hf O O Hf O Hf O O O O O O Hf Hf O O Hf O O O O O Hf O Hf O O O Hf O Hf O O O Hf Hf O O Hf O O O O P O O O O Ba O P P O Ba Ba O O Ba O O O O O P O", "tags": "0111101011101010110111000111001100110100100001010011111111011110001000012122112121212112222112111121222122111121111221221211222222122112121121211111111111111111111111", "positions_angstrom": [[6.169, 8.598, 8.461], [0.398, 10.165, 11.804], [9.786, 3.08, 9.808], [10.246, 9.677, 10.397], [7.607, 5.816, 11.686], [3.147, 6.063, 6.702], [4.451, 3.231, 11.71], [7.966, 6.501, 5.958], [5.08, 6.642, 11.947], [7.171, 9.158, 17.512], [7.808, 6.739, 12.946], [3.481, 0.656, 8.121], [5.308, 6.956, 17.236], [1.668, 5.991, 7.392], [5.502, 8.322, 9.913], [1.436, 3.488, 6.093], [4.572, 0.996, 13.849], [1.674, 0.374, 12.489], [7.749, 8.847, 8.652], [0.894, 4.179, 11.772], [4.945, 1.201, 10.151], [3.157, 8.168, 10.761], [9.06, 3.06, 6.438], [9.16, 4.525, 7.083], [2.323, 1.757, 8.309], [9.928, 3.691, 11.309], [5.604, 5.836, 18.362], [1.779, 7.638, 10.141], [2.502, 4.258, 5.08], [5.231, 5.897, 5.302], [8.471, 7.609, 9.46], [6.422, 4.662, 11.762], [0.892, 1.212, 8.831], [1.892, 6.64, 8.872], [4.683, 8.051, 11.285], [1.686, 5.542, 12.197], [6.396, 6.218, 6.446], [4.151, 9.963, 13.762], [6.425, 4.864, 7.383], [9.197, 1.808, 7.472], [8.312, 10.309, 17.749], [5.918, 7.503, 7.301], [6.14, 3.351, 6.806], [2.119, 2.193, 6.757], [5.834, 2.175, 7.876], [2.944, 2.771, 9.445], [3.899, 4.96, 5.729], [4.912, 9.126, 12.521], [10.445, 3.09, 5.498], [4.702, 3.563, 6.057], [2.534, 9.845, 13.368], [2.606, 1.283, 11.545], [8.941, 4.888, 11.49], [7.282, 8.608, 19.145], [7.534, 8.293, 16.259], [3.755, 2.17, 10.756], [1.079, 6.811, 11.384], [9.346, 0.393, 9.774], [7.493, 2.953, 5.923], [4.834, 4.653, 13.822], [7.509, 6.583, 10.23], [0.985, 8.961, 9.609], [0.934, 1.342, 13.61], [9.209, 6.753, 8.29], [0.376, 6.528, 6.471], [5.028, 0.92, 8.54], [9.285, 8.4, 10.622], [9.854, 1.72, 8.954], [5.696, 10.062, 8.04], [9.309, 6.097, 6.841], [1.32, 4.409, 7.452], [4.78, 4.903, 12.201], [7.359, 10.141, 23.103], [8.957, 1.15, 14.243], [2.105, 2.406, 24.868], [5.609, 3.777, 23.393], [0.306, 9.134, 19.464], [0.354, 0.536, 16.74], [3.861, 6.361, 24.496], [2.11, 8.736, 21.284], [2.109, 3.776, 23.395], [5.41, 10.19, 19.624], [9.108, 9.027, 23.396], [5.682, 3.365, 21.191], [5.611, 5.215, 24.919], [7.417, 2.382, 20.79], [0.286, 7.454, 20.72], [7.357, 7.615, 22.911], [0.361, 6.362, 24.496], [0.356, 7.614, 22.911], [9.108, 7.657, 24.869], [5.619, 9.73, 17.645], [2.227, 9.861, 19.628], [5.61, 10.466, 24.918], [1.93, 5.467, 18.528], [3.731, 0.735, 20.208], [8.995, 6.285, 20.985], [9.075, 3.665, 21.113], [2.106, 7.656, 24.871], [0.21, 3.918, 19.06], [2.108, 9.026, 23.397], [7.36, 6.362, 24.495], [3.853, 7.614, 22.912], [7.683, 3.287, 18.84], [0.359, 1.113, 24.493], [0.359, 10.14, 23.105], [0.403, 2.61, 20.503], [4.29, 5.908, 19.289], [9.436, 1.243, 20.51], [0.566, 7.29, 15.463], [0.355, 2.364, 22.909], [2.384, 7.297, 17.903], [10.441, 6.376, 18.94], [9.021, 5.045, 19.438], [7.187, 7.362, 20.861], [9.109, 10.465, 24.919], [3.852, 2.364, 22.91], [3.799, 8.318, 16.95], [0.36, 4.891, 23.106], [2.109, 10.464, 24.92], [2.117, 3.249, 21.304], [5.606, 2.407, 24.864], [2.003, 6.28, 20.551], [3.886, 7.208, 20.835], [2.112, 5.214, 24.92], [3.859, 1.113, 24.494], [9.106, 2.407, 24.865], [3.859, 4.89, 23.105], [5.606, 7.657, 24.867], [9.109, 3.778, 23.393], [5.612, 6.348, 21.348], [7.36, 1.114, 24.492], [3.858, 10.14, 23.106], [7.096, 0.489, 20.374], [1.319, 1.206, 19.031], [5.608, 9.028, 23.394], [3.873, 2.806, 20.37], [7.354, 2.366, 22.908], [3.039, 3.792, 18.954], [8.953, 10.048, 19.628], [9.11, 5.216, 24.919], [3.921, 8.713, 19.329], [7.36, 4.893, 23.103], [8.99, 8.784, 21.245], [1.715, 6.356, 15.322], [5.56, 2.079, 18.877], [2.553, 10.144, 17.589], [3.094, 7.043, 15.38], [6.738, 2.38, 16.582], [5.972, 6.973, 14.519], [4.385, 9.194, 15.179], [10.025, 2.106, 13.782], [6.414, 2.952, 17.895], [3.179, 5.258, 11.779], [2.764, 3.174, 14.634], [9.624, 9.286, 15.133], [2.429, 2.07, 16.871], [9.554, 2.422, 12.285], [6.562, 2.486, 13.735], [7.1, 5.965, 19.097], [10.346, 3.325, 14.554], [5.599, 8.893, 21.222], [1.723, 5.19, 16.369], [5.694, 4.331, 17.685], [1.614, 0.955, 17.397], [1.635, 5.662, 13.865]]}, "structure_after_r2SCAN": {"cell_angstrom": [10.5, 10.5, 30.0], "elements": "Si O O Si Si O O O O Si O O O Si O Si O Si O O O O Si O Si Si Si Si O O Si O O O Si Si Si Si O O O O Si O O O Si O O O O O O O O Si O O O O O O O O O Si O Si O Si O Si O O O Hf O O Hf O Hf Hf Hf O O Hf Hf O Hf O O O Hf O Hf O O O O O Hf Hf O O Hf O Hf O O O O O O Hf Hf O O Hf O O O O O Hf O Hf O O O Hf O Hf O O O Hf Hf O O Hf O O O O P O O O O Ba O P P O Ba Ba O O Ba O O O O O P O", "tags": "0111101011101010110111000111001100110100100001010011111111011110001000012122112121212112222112111121222122111121111221221211222222122112121121211111111111111111111111", "positions_angstrom": [[6.169, 8.598, 8.461], [0.328, 10.12, 11.782], [9.733, 3.103, 9.74], [10.176, 9.664, 10.364], [7.506, 5.808, 11.579], [3.147, 6.063, 6.702], [4.35, 3.211, 11.725], [7.966, 6.501, 5.958], [4.96, 6.673, 11.88], [6.995, 9.24, 17.226], [7.704, 6.719, 12.847], [3.481, 0.656, 8.121], [5.092, 6.976, 16.978], [1.668, 5.991, 7.392], [5.461, 8.329, 9.882], [1.436, 3.488, 6.093], [4.49, 1.037, 13.707], [1.588, 0.388, 12.427], [7.749, 8.847, 8.652], [0.824, 4.177, 11.642], [4.929, 1.208, 10.154], [3.078, 8.251, 10.709], [9.06, 3.06, 6.438], [9.16, 4.525, 7.083], [2.323, 1.757, 8.309], [9.843, 3.704, 11.235], [5.367, 5.827, 18.069], [1.721, 7.677, 10.089], [2.502, 4.258, 5.08], [5.231, 5.897, 5.302], [8.448, 7.597, 9.438], [6.296, 4.678, 11.589], [0.892, 1.212, 8.831], [1.892, 6.64, 8.872], [4.603, 8.087, 11.219], [1.627, 5.531, 12.036], [6.396, 6.218, 6.446], [4.078, 10.007, 13.642], [6.425, 4.864, 7.383], [9.197, 1.808, 7.472], [8.098, 10.416, 17.487], [5.918, 7.503, 7.301], [6.14, 3.351, 6.806], [2.119, 2.193, 6.757], [5.834, 2.175, 7.876], [2.944, 2.79, 9.418], [3.899, 4.96, 5.729], [4.856, 9.173, 12.427], [10.445, 3.09, 5.498], [4.702, 3.563, 6.057], [2.454, 9.868, 13.304], [2.522, 1.262, 11.455], [8.839, 4.883, 11.415], [7.099, 8.644, 18.838], [7.403, 8.349, 16.009], [3.708, 2.154, 10.731], [1.01, 6.843, 11.315], [9.31, 0.408, 9.77], [7.493, 2.953, 5.923], [4.759, 4.719, 13.703], [7.43, 6.58, 10.136], [0.895, 8.968, 9.536], [0.842, 1.388, 13.506], [9.209, 6.753, 8.29], [0.376, 6.528, 6.471], [5.028, 0.92, 8.54], [9.232, 8.381, 10.624], [9.854, 1.72, 8.954], [5.696, 10.062, 8.04], [9.309, 6.097, 6.841], [1.32, 4.409, 7.452], [4.685, 4.933, 12.083], [7.127, 10.139, 22.768], [8.854, 1.143, 14.125], [1.873, 2.403, 24.534], [5.377, 3.775, 23.058], [0.063, 9.143, 19.16], [0.159, 0.525, 16.371], [3.629, 6.358, 24.161], [1.901, 8.741, 20.946], [1.877, 3.773, 23.061], [5.192, 10.231, 19.328], [8.876, 9.025, 23.061], [5.449, 3.378, 20.876], [5.38, 5.213, 24.584], [7.186, 2.403, 20.452], [0.055, 7.457, 20.392], [7.125, 7.613, 22.577], [0.129, 6.36, 24.161], [0.124, 7.612, 22.576], [8.877, 7.654, 24.534], [5.444, 9.797, 17.369], [1.996, 9.832, 19.268], [5.379, 10.463, 24.584], [1.73, 5.48, 18.265], [3.482, 0.739, 19.872], [8.765, 6.298, 20.659], [8.845, 3.693, 20.776], [1.874, 7.653, 24.536], [-0.004, 3.941, 18.741], [1.876, 9.024, 23.062], [7.129, 6.36, 24.16], [3.622, 7.612, 22.578], [7.476, 3.322, 18.497], [0.127, 1.11, 24.159], [0.127, 10.138, 22.77], [0.178, 2.622, 20.149], [4.034, 5.892, 18.976], [9.185, 1.289, 20.2], [0.273, 7.096, 15.223], [0.123, 2.362, 22.574], [2.121, 7.371, 17.723], [10.232, 6.389, 18.638], [8.798, 5.066, 19.11], [6.956, 7.375, 20.533], [8.877, 10.463, 24.584], [3.62, 2.362, 22.575], [3.589, 8.351, 16.725], [0.129, 4.889, 22.771], [1.878, 10.462, 24.585], [1.875, 3.248, 20.988], [5.374, 2.405, 24.53], [1.773, 6.263, 20.304], [3.648, 7.22, 20.512], [1.88, 5.212, 24.586], [3.627, 1.111, 24.159], [8.874, 2.405, 24.53], [3.627, 4.888, 22.771], [5.375, 7.654, 24.532], [8.877, 3.776, 23.058], [5.376, 6.367, 21.014], [7.128, 1.111, 24.157], [3.626, 10.138, 22.771], [6.861, 0.503, 20.117], [1.067, 1.182, 18.695], [5.376, 9.026, 23.06], [3.637, 2.797, 20.073], [7.122, 2.364, 22.574], [2.814, 3.764, 18.659], [8.736, 10.083, 19.342], [8.878, 5.213, 24.584], [3.741, 8.737, 19.007], [7.128, 4.89, 22.768], [8.761, 8.788, 20.936], [1.537, 6.33, 15.113], [5.375, 2.099, 18.584], [2.332, 10.134, 17.25], [2.819, 7.182, 15.168], [6.506, 2.393, 16.262], [5.838, 7.01, 14.374], [4.313, 9.215, 15.029], [9.919, 2.119, 13.705], [6.206, 2.969, 17.578], [3.11, 5.253, 11.567], [2.766, 3.171, 14.419], [9.481, 9.194, 14.78], [2.247, 2.052, 16.585], [9.455, 2.442, 12.204], [6.514, 2.501, 13.474], [6.857, 5.972, 18.794], [10.2, 3.344, 14.477], [5.377, 8.899, 20.903], [1.683, 5.181, 16.161], [5.461, 4.338, 17.363], [1.394, 0.95, 17.059], [1.598, 5.608, 13.688]]}, "run_times": ["melt and quench of 2 cells with the learned potential PET-MAD, 64 runs (166 atoms): 2,567 to 7,205 s each on 4 vCPUs (AMD EPYC, Intel Xeon).", "r²SCAN relaxation, 128 runs (166 atoms): 124 to 1,775 s each on 16 vCPUs (AMD EPYC, Intel Xeon).", "HSE06 single point, 4 runs (166 atoms): 391 to 830 s each on 16 vCPUs (AMD EPYC)."]}